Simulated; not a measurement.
{"formula": "Cu3AsSe4", "space_group": "P-43m", "property": "band gap", "method": {"name": "HSE06, without phonons or spin–orbit coupling", "program": "dft", "known_error": "In our tests HSE06 closed several narrow gaps, of up to 0.3 eV, and an optical one of 0.75 eV. A zero can also be false where the real crystal has a lower symmetry."}, "notes": ["The calculation keeps the crystal's symmetry, so it could miss a gap that needs orbitals or charges to order, or atoms to pair."], "structure": {"cell": {"a": 5.557}, "sites": [["Cu", "3c", 0, 0.5, 0.5], ["As", "1a", 0, 0, 0], ["Se", "4e", 0.258, 0.258, 0.258]], "relaxed_in": "r²SCAN", "starting_structure": "a calculated one from the Open Quantum Materials Database"}, "values": {"band_gap_eV": 0.0}, "measured": ["Measured on Cu3AsSe4 (I-42m): band gap 0.88 eV (298 K)."], "ground_state": {"method": "r²SCAN", "program": "dft", "energy_above_hull_meV_per_atom": 9, "band_gap_eV": 0.0, "magnetic_order": "none"}, "notes_on_the_results": {"notes": ["The remaining notes are on the crystal's structure and ground state.", "The crystal lies 9 meV per atom above another structure of this formula, one from the Materials Project in space group I-42m."]}, "run_times": {"this_property": ["HSE06 single point with band energies (8 atoms, 5×5×5 k-mesh, bands at 4 k-points): 63 s on 16 vCPUs (AMD EPYC).", "HSE06 single point (8 atoms, 5×5×5 k-mesh): 18 s on 16 vCPUs (AMD EPYC).", "Together these used 22 vCPU-minutes."]}}